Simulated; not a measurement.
{"material": "amorphous Zn₆₆Ga₃₄ oxide", "family": "amorphous oxide semiconductors", "design": {"base": "Zn", "second": "Ga", "second_percent": 34, "third": null, "third_percent": 0, "fourth": null, "fourth_percent": 0}, "nominal_atomic_percent": {"Ga": 15.67, "O": 53.92, "Zn": 30.41}, "method": "The learned potential PET-MAD-S 1.6 cooled 6 melts of about 102 atoms (starting temperature 2700 to 3400 K) at 66 to 210 K/ps, with its pressure corrected to DFT's, to 45% of their starting temperature, and then to 300 K in a few ps. r²SCAN+rVV10 then relaxed each glass's atoms and volume at 0 K. Springs kept the hot anions from pairing. So fast a quench leaves more disorder than a real glass has, and the composition may really crystallise or unmix. VASP then calculated the cells in r²SCAN+rVV10 at one k-point, without spin. A cell counts as relaxed if no force is over 0.15 eV/Å. A learned potential proposes how the ions follow a strain or a field, and directions in which it slides are pinned. That can leave one cell's modulus a fifth too high. The moduli are Voigt's averages, an upper bound. Neighbours are counted within 1.32 times the cation's usual distance to its three nearest anions, and their means are over the cations. The mean bond length averages each kind of bond's median. The formation energy is from the elements' crystals and molecules, whose runs had their own cutoff and k-meshes, with no correction. The electrons' responses are plain r²SCAN's. ε∞ is from our DFT code, by perturbation theory on a 3×3×3 mesh, with the cells as VASP had relaxed them. The ions' part of κ is VASP's, with Born charges from a finite field at one k-point. The spectrum is VASP's, of independent electrons on a 3×3×3 mesh, with the empty bands raised by HSE06's shift. Tauc's line is fitted where α is 30,000 to 200,000 per cm, and no gap is given where it ends well below the cells' lowest transitions. The index is at 633 nm, from our DFT code's ε∞, with that spectrum's dispersion.", "check_against_measurements": {"summary": "Against measurements on dense films and bulk glasses of oxides and oxynitrides, this method's mean error, and its root-mean-square error in a change, were: density 1% low and 5% (45 cases); Young's modulus 18% low and 21% (29 cases); index 1% high and 3% (34 cases); dielectric constant κ 3% low and 37% (76 cases); Tauc gap 13% low and 23% (31 cases, and 1 with no value). Over amorphous materials of all sorts, they were 1% high and 2% for 50 bond lengths, and 1% high and 13% for 53 coordination numbers. No formation energy or thermal conductivity was compared. Those cases had ε∞ from VASP's finite field at one k-point, so the index and κ with our DFT code's ε∞ haven't been compared with measurements.", "properties": {"density": {"bar": "met", "least_change_taken_as_resolved": "12%"}, "Young's modulus": {"bar": "missed, with an error in a change of 21% (23% among films), against a bar of 11% and 64% for predicting no change", "least_change_taken_as_resolved": "26%"}, "refractive index": {"bar": "missed, with an error in a change of 4.1% among films, against a bar of 3.5% and 19% for predicting no change", "least_change_taken_as_resolved": "7%"}, "dielectric constant κ": {"bar": "missed, with an error in a change of 37% (45% among films), against a bar of 15% and 90% for predicting no change", "least_change_taken_as_resolved": "57%"}, "mean bond length": {"bar": "missed, with an error in a change of 2.7% among films, against a bar of 2% and 22% for predicting no change", "least_change_taken_as_resolved": "4%"}, "mean coordination number": {"bar": "missed, with an error in a change of 13% (15% among films), against a bar of 10% and 69% for predicting no change", "least_change_taken_as_resolved": "17%"}}}, "density_g_per_cm3": {"mean": 5.333, "standard_error": 0.052, "cells": 6}, "youngs_modulus_gpa": {"mean": 91.085, "standard_error": 2.473, "cells": 6}, "refractive_index": {"mean": 2.014, "standard_error": 0.007, "cells": 4}, "static_dielectric_constant": {"mean": 12.019, "standard_error": 0.223, "cells": 4}, "mean_coordination": {"mean": 4.241, "standard_error": 0.03, "cells": 6}, "mean_bond_length_angstrom": {"mean": 1.949, "standard_error": 0.003, "cells": 6}, "formation_energy_ev_per_atom": {"mean": -1.711, "standard_error": 0.005, "cells": 6}, "reuss_lower_bound_on_youngs_modulus_gpa": 85.597, "neighbours": {"Ga": {"O": {"number": 4.302, "median_distance_angstrom": 1.874}}, "O": {"Ga": {"number": 1.252, "median_distance_angstrom": 1.874}, "Zn": {"number": 2.373, "median_distance_angstrom": 1.988}}, "Zn": {"O": {"number": 4.21, "median_distance_angstrom": 1.988}}}, "notes_on_the_results": {"remarks": ["2 of the 6 melts showed Bragg peaks at first, and ended amorphous only when cooled again, faster.", "HSE06's highest filled and lowest empty levels at Γ, which may be a defect's, lie 2.68, 2.83, 2.43, 2.79 eV apart in the cells. It puts the six levels on each side of the gap 1.29 eV further apart, on average, than r²SCAN does.", "No Tauc gap is given, since the fitted line ends below the cells' lowest transitions.", "The cells' own indices are 2.020, 2.018, 1.993, 2.024, and those cells' mean density is 5.308 g/cm³."]}, "run_times": ["r²SCAN response to a field in our DFT code, 4 runs (102 atoms): 26 to 28 s each on one H100."]}